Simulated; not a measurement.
{"formula": "ZnMoO4", "space_group": "P2/c", "property": "barrier to an ion's migration", "of": {"ion": "O", "charge": -2, "mechanism": "vacancy", "path": "the easiest"}, "method": {"name": "r²SCAN in a supercell, on paths from nudged elastic bands in the learned potential PET-MAD", "program": "The DFT code, with UPET 0.3.1 and ASE 3.30 for the paths", "known_error": "For doubly charged ions in crystals without moments we have compared only four barriers with measurements, which plain r²SCAN missed by 0.1 to 0.3 eV, three of them too low."}, "notes": ["The barrier is the least energy, above the lowest form of one isolated vacancy, at which the hops that were found join into an endless path. The energy to make the vacancy, its binding to other defects, and zero-point motion are left out.", "The supercell has 48 atoms and repeats every 8.9 Å, with the crystal's lattice held. The vacancy is made by removing O²⁻, against a uniform background charge, so no polaron goes with it.", "The potential's own figures come from structures that the learned potential PET-MAD relaxed and DFT didn't. The potential was trained on r²SCAN, and has no notion of charge.", "The limiting hop is that of DFT's path, and needn't be the one that sets the potential's own barrier.", "An element's sites are numbered in the order in which the structure lists them.", "The search follows a limited number of forms and hops, and can miss a lower path.", "Fixed settings of the search for hops, unless a run says otherwise: BFGS relaxes the defect's forms to 0.015 eV/Å or for 150 steps, whichever comes first. Each hop is first relaxed halfway along, in up to 5 of the roomiest ways past the atoms in between. Only hops that may bear on a barrier, and a few more, get a band, by one of those ways. Another way gets one only if its middle lies below that band's top, so a lower way can be missed. A band starts with 5 to 9 images between its ends, and has springs of 1 eV/Å² and the improved tangent. FIRE moves it to 0.3 eV/Å or for 25 steps, and then, with its top image climbing and looser limits for the others, to 0.04 eV/Å or for 80 steps. A band that passes a resting place is split there. A top image that hasn't settled is then moved on its own, by BFGS. A hop is given up if its ends relax to other places, if over 0.12 eV/Å is left on its top image, or if an atom jumps over 2.2 Å between images. In a larger cell BFGS relaxes each form and saddle to 0.01 eV/Å or for 110 steps, with a saddle kept from moving along its band. Any band still running 120 minutes into the search is stopped, and so is any relaxation at 180 minutes.", "Fixed settings of DFT's correction of a hop: it takes up to 10 quasi-Newton steps, which start from the potential's force constants and move no atom over 0.2 Å. They end once the next is predicted to change the energy by under 0.02 eV, or 0.06 after the last that is allowed, and that change is added. A saddle whose first forces reach 0.15 eV/Å (rms) is also tested by a step off it, if any step is left.", "The remaining notes are on the crystal's structure and ground state.", "The gap in r²SCAN is typically 20 to 30% too narrow, by our tests."], "caution": "Some of these results are doubtful; see the notes after them.", "values": {"barrier_eV": 1.03, "path_crosses_the_crystal": "along c", "hops_calculated_in_DFT": [{"between": "O1 and O1", "length_Å": 2.83, "direction": "in the ac plane", "saddle_above_the_lowest_form_eV": 1.03}, {"between": "O2 and O2", "length_Å": 2.72, "direction": "in the bc plane", "saddle_above_the_lowest_form_eV": 1.1}, {"between": "O2 and O1", "length_Å": 2.81, "saddle_above_the_lowest_form_eV": 1.11}], "energy_above_the_lowest_form_eV": {"O2": 0.0, "O1": 0.24}, "neighbours_of_the_moving_ion": {"at_the_limiting_saddle": "1 Mo at 1.70 Å and 4 O at 2.48 to 2.64 Å", "nearest_other_atom_there": "Zn at 2.84 Å", "nearest_Mo_there_had_they_not_moved": "1.26 Å", "nearest_Mo_when_it_is_on_its_lattice_site": "1 at 1.78 Å"}, "by_the_learned_potential_alone": {"barrier_without_size_correction_eV": 1.01, "energies_along_the_limiting_hop_without_size_correction_eV": [0.2, 0.49, 0.88, 1.05, 0.9, 0.5, 0.21], "limiting_hop_bows_by_Å": 0.2}}, "structure": {"cell": {"a": 4.677, "b": 5.742, "c": 4.869, "beta": 90.12}, "sites": [["Zn", "2e", 0, 0.1873, 0.25], ["Mo", "2f", 0.5, 0.6898, 0.25], ["O", "4g", 0.2444, 0.1233, 0.5942], ["O", "4g", 0.2825, 0.3945, 0.0598]], "relaxed_in": "r²SCAN", "starting_structure": "a calculated one from the Materials Project"}, "ground_state": {"method": "r²SCAN", "program": "dft", "energy_above_hull_meV_per_atom": 0, "magnetic_order": "none"}, "notes_on_the_results": {"notes": ["As the potential relaxes it in this supercell, without DFT, the vacancy is lowest at O2. It is 0.20 eV higher at O1.", "The path also needs 2 other kinds of hop, with lower saddles, which this calculation left to the potential.", "The barrier isn't corrected for the strain between the defect and its periodic copies, which is often worth 0.1 eV. The potential's correction, from a cell of 288 atoms (15.1 Å), wasn't applied, since its energies shift there against each other by up to 0.19 eV, which for an anion's vacancy may come from a change of its charge in the potential, and not from strain. By a sum over point charges, the charge's interaction with its copies makes the barrier too high by about 0.9 eV divided by the static permittivity, which wasn't calculated.", "On the potential's vacancy and saddle, r²SCAN found forces of 0.45 eV/Å (rms). Relaxing them in r²SCAN moved atoms by up to 0.20 Å. That took 3 steps for the vacancy and 3 steps for the saddle.", "Of 22 candidate hops, the potential has a finished band for 15. With no correction for the cell's size, it has the limiting hop's top at 1.05 eV. The lowest hops that this calculation left to the potential are one from O2 to O2, of 2.44 Å, with its top at 0.23 eV; one from O2 to O1, of 2.76 Å, at 0.59 eV; one from O2 to O2, of 2.75 Å in the ac plane, at 1.36 eV. Those with no finished band include one from O2 to O2, of 3.23 Å in the ac plane, whose roughly relaxed middle lies at 3.29 eV.", "Joining hops into one network in all three directions takes 2.14 eV, by a calculation that rests partly on structures which only the potential relaxed.", "The saddle that limits the potential's easiest path in the larger cell lies there at 0.87 eV, against 1.05 eV in the supercell, so the cell's size may matter more than usual.", "In the supercell the potential has 1.05 eV for the saddle that limits its own easiest path, and on the same structures, with no atom moved, a second potential, PET-OMat, has 0.68 eV."]}, "run_times": {"this_property": ["The learned potential PET-MAD, relaxations and nudged elastic bands for a vacancy's hops, then single points of the smaller cell in PET-OMat (47 atoms, at least 15 paths, minima and saddles relaxed again with 287 atoms): 21 min on 16 vCPUs (AMD EPYC).", "The learned potential PET-MAD, finite-difference Hessian to precondition DFT's steps, 5 runs (47 atoms): 29 to 38 s each on 4 vCPUs (Intel Xeon), summing to 2.7 min.", "r²SCAN single point, 21 runs (47 atoms, 1 k-point, charged cell): 8 to 15 s each on 4 vCPUs (AMD EPYC), summing to 3.8 min.", "Together these used 6.0 vCPU-hours."]}}